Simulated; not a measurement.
{"formula": "YbVO4", "space_group": "I4_1/amd", "property": "a calculation that gave no result", "of": "the electronic and static permittivities, Born charges and optical vibrations at Γ", "method": {"name": "the dielectric response, starting from the crystal as relaxed in r²SCAN", "program": "our DFT code", "in_general": "Perturbation theory gives the electronic permittivity and, except in most magnets, the Born charges. Where it can't take the ground state's functional, another stands in. Harmonic vibrations give the ions' part. Against measurements, r²SCAN's electronic permittivity was typically 5% off (HSE06's 2%), at worst 31% high or 66% low, and the top frequency 3%. Across 120 crystals, r²SCAN's static permittivity was typically 4% off below 20, and 21% above. Our DFT code gives the electrons' response and force constants. A repeat uses VASP. Our own scripts take slopes where runs give only forces or Berry phases, impose symmetry and sum rules, find the modes, and apply Gonze and Lee's formulas."}, "notes": ["Its times may leave out other runs that it had begun."], "structure": {"origin_choice": 2, "cell": {"a": 7.039, "c": 6.226}, "sites": [["Yb", "4a", 0, 0.75, 0.125], ["V", "4b", 0, 0.25, 0.375], ["O", "16h", 0, 0.0638, 0.1997]], "relaxed_in": "r²SCAN", "starting_structure": "a calculated one from the Materials Project"}, "notes_on_the_results": {"notes": ["The electrons, or their response, did not reach self-consistency."]}, "run_times": {"this_calculation": ["Our DFT code, r²SCAN finite-difference Γ-point phonons with their ground state, with its SCF unconverged, 2 runs (48 atoms, 48 k-points, spin-polarised): 6.3 to 11 min each on 16 vCPUs (AMD EPYC)."]}}